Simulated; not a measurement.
{"formula": "Mg2NiPd", "space_group": "Fm-3m", "property": "relaxed structure and formation energy", "method": {"name": "r²SCAN", "program": "dft", "known_error": "On magnetic metals in our tests, it missed measured formation enthalpies by 0.08 eV per atom and volumes by 2% on average. Its competing phases and elements may have used any of our builds. Put on one zero, their energies agreed within 0.13 meV per atom in nine of ten, but about one magnetic run in fifty ended in another state."}, "notes": ["A learned potential took the relaxation's first steps, and DFT finished it. No distortion of lower symmetry was looked for, except any that an order of spins or orbitals brings, so the crystal may be unstable against one.", "The hull is built from a list of measured and predicted phases of these elements, in the same method. Most of those were relaxed by a learned potential and then loosely by DFT, which in a few left the potential's cell as it was.", "In our tests the cohesive energies of 22 transition metals missed by 0.4 eV per atom on average, and a compound carries its elements' errors in proportion.", "The states at the Fermi level are averaged over about 0.1 eV.", "The formation energy is relative to hcp Mg, ferromagnetic fcc Ni and fcc Pd (ferromagnetic in r²SCAN, unlike the real metal; the moments lower that metal by about 10 meV per Pd atom).", "Our list of phases has no other structure of this formula, so none was compared."], "caution": "Some of these results are doubtful; see the notes after them.", "values": {"formation_energy_eV_per_atom": -0.384, "energy_above_hull_meV_per_atom": 56, "cohesive_energy_eV_per_atom": 3.43, "band_gap_eV": 0.0, "states_at_fermi_level_per_eV_per_atom": 0.44, "unenhanced_sommerfeld_coefficient_mJ_per_K2_per_mol_of_atoms": 1.04, "density_g_per_cm3": 6.01, "volume_Å3_per_atom": 14.76, "magnetic_order": "ferromagnetic", "kind_of_order_is_decided_in_this_method": false, "net_moment_μB_per_formula_unit": 0.24, "dimensions_of_bonding": 3, "is_polar": false, "nearest_neighbours_Å": {"Mg–Ni": 2.68, "Mg–Pd": 2.68}, "neighbours": {"Mg": "4 Ni at 2.68 Å, 4 Pd at 2.68 Å and 6 Mg at 3.09 Å", "Ni": "8 Mg at 2.68 Å and 6 Pd at 3.09 Å", "Pd": "8 Mg at 2.68 Å and 6 Ni at 3.09 Å"}, "lowest_mixture_of_other_formulas": [{"formula": "MgNi2", "space_group": "P6_3/mmc", "share_of_atoms": 0.375, "formation_energy_eV_per_atom": -0.167, "structure_is_from": "the Materials Project"}, {"formula": "Mg2Pd", "space_group": "Fd-3m", "share_of_atoms": 0.375, "formation_energy_eV_per_atom": -0.528, "structure_is_from": "the Materials Project"}, {"formula": "MgPd", "space_group": "Pm-3m", "share_of_atoms": 0.25, "formation_energy_eV_per_atom": -0.717, "structure_is_from": "the Materials Project"}], "energy_above_that_mixture_meV_per_atom": 56}, "structure": {"cell": {"a": 6.182}, "sites": [["Mg", "8c", 0.25, 0.25, 0.25], ["Ni", "4a", 0, 0, 0], ["Pd", "4b", 0.5, 0.5, 0.5]], "relaxed_in": "r²SCAN", "before_relaxation": {"source": "a calculated one from the Alexandria database", "space_group": "Fm-3m", "cell": {"a": 6.245}, "sites": [["Mg", "8c", 0.25, 0.25, 0.25], ["Ni", "4a", 0, 0, 0], ["Pd", "4b", 0.5, 0.5, 0.5]]}}, "notes_on_the_results": {"notes": ["The relaxed crystal is itself among the listed phases, one built by analogy with a form of Mg₂PdPt.", "The magnetic order is undecided, since the lowest states are too close to rank with confidence. DFT often gives a metal weak moments that the real one lacks, so this one's may not be real."]}, "run_times": {"relaxation_and_ground_state": ["The learned potential PET-OMat, first guess at the structure, which DFT may not use (4 atoms): 6 s on 4 vCPUs (Intel Xeon).", "r²SCAN single point, 5 runs: from 3 s (4 atoms, 8×8×8 k-mesh, light settings) to 25 s (8 atoms, 256 k-points, spin-polarised, light settings) on 4 vCPUs (Intel Xeon), summing to 52 s.", "r²SCAN single point (8 atoms, 2,048 k-points, spin-polarised): 11 s on 16 vCPUs (AMD EPYC).", "r²SCAN relaxation (4 atoms, 9×9×9 k-mesh, spin-polarised, 5 steps): 16 s on 4 vCPUs (Intel Xeon).", "r²SCAN relaxation, 2 runs (4 atoms, spin-polarised, 4 steps): 5 s (15×15×15 k-mesh) and 13 s (16×16×16 k-mesh) on 16 vCPUs.", "r²SCAN single point with band energies (4 atoms, 16×16×16 k-mesh, bands at 132 k-points, spin-polarised): 32 s on 4 vCPUs (Intel Xeon).", "Together these used 15 vCPU-minutes."]}}